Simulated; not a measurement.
{"formula": "GaAlSb2", "space_group": "P-4m2", "property": "barrier to an ion's migration", "of": {"ion": "Al", "charge": 3, "mechanism": "vacancy", "path": "the easiest"}, "method": {"name": "HSE06 in a supercell, on paths from nudged elastic bands in the learned potential PET-MAD", "program": "The DFT code, with UPET 0.3.1 and ASE 3.30 for the paths", "known_error": "In our tests on 21 barriers of charged defects in insulators, nearly all of them vacancies, HSE06 missed the measured one by 0.16 eV on average and was too low in 17, where r²SCAN missed by 0.13 eV; none of those had a charge of over 2, for which supercells err more."}, "notes": ["The barrier is the least energy, above the lowest form of one isolated vacancy, at which the hops that were found join into an endless path. The energy to make the vacancy, its binding to other defects, and zero-point motion are left out.", "The potential's own values and the size corrections come from structures that the learned potential PET-MAD relaxed and DFT didn't. The potential was trained on r²SCAN, and has no notion of charge.", "Each energy has its own size correction, for the strain between the defect and its periodic copies, which the potential finds in a cell of 320 atoms. By a sum over point charges, the charge's interaction with its copies makes the barrier too high by about 1.2 eV divided by the static permittivity, which wasn't calculated.", "HSE06 samples the supercell's whole zone with a mesh of 4 k-points.", "The search follows a limited number of forms and hops, and can miss a lower path.", "Fixed settings of the search for hops, unless a run says otherwise: BFGS relaxes the defect's forms to 0.015 eV/Å or for 150 steps, whichever comes first. A band starts with 5 to 9 images between its ends, and has springs of 1 eV/Å² and the improved tangent. FIRE moves it to 0.3 eV/Å or for 25 steps, and then, with its top image climbing and looser limits for the others, to 0.04 eV/Å or for 80 steps. A band that passes a resting place is split there. A top image that hasn't settled is then moved on its own, by BFGS. A hop is given up if its ends relax to other places, if over 0.12 eV/Å is left on its top image, or if an atom jumps over 2.2 Å between images. In a larger cell BFGS relaxes each form and saddle to 0.01 eV/Å or for 110 steps, with a saddle kept from moving along its band. Any band still running 120 minutes into the search is stopped, and so is any relaxation at 180 minutes.", "Fixed settings of DFT's correction of a hop: it takes up to 10 quasi-Newton steps, which start from the potential's force constants and move no atom over 0.2 Å. They end once the next is predicted to change the energy by under 0.02 eV, or 0.06 after the last that is allowed, and that change is added. A saddle whose first forces reach 0.15 eV/Å (rms) is also tested by a step off it, if any step is left. HSE06 takes its own such steps after the semilocal functional's, from that one's geometry and force constants wherever it has settled the cell.", "The values leave out spin–orbit coupling.", "The remaining notes are on the crystal's structure and ground state.", "Without spin–orbit coupling, a narrow gap in r²SCAN+rVV10 of a compound of Sb, Te, Hg or Tl can be too wide as well as too narrow.", "With spin–orbit coupling a gap in r²SCAN+rVV10 is usually too narrow, so it needn't be nearer the real one than the gap without."], "structure": {"cell": {"a": 4.338, "c": 6.129}, "sites": [["Ga", "1a", 0, 0, 0], ["Al", "1c", 0.5, 0.5, 0.5], ["Sb", "2g", 0, 0.5, 0.2487]], "relaxed_in": "r²SCAN+rVV10", "starting_structure": "an ordered model of a disordered alloy, made by putting other elements into a structure from the Materials Project or the Crystallography Open Database and relaxing it with the learned potential PET-OMat"}, "values": {"barrier_eV": 1.77, "path_crosses_the_crystal": "in the ab plane", "hops_calculated_in_DFT": [{"between": "two Al sites", "length_Å": 4.34, "direction": "along a", "saddle_above_the_lowest_form_eV": 1.77}], "neighbours_of_the_moving_ion": {"at_the_limiting_saddle": "3 Sb at 2.55 to 2.72 Å, 2 more Sb at 3.42 Å and 2 Ga at 3.54 Å", "nearest_other_atom_there": "Sb at 4.01 Å", "nearest_Sb_there_had_they_not_moved": "2.24 to 2.81 Å", "nearest_Sb_when_it_is_on_its_lattice_site": "4 at 2.66 Å"}, "size_correction_in_the_barrier_eV": 0.0, "by_the_learned_potential_alone": {"barrier_eV": 1.49, "energies_along_the_limiting_hop_without_size_correction_eV": [0.0, 0.27, 1.09, 1.49, 1.46, 1.41, 1.44, 1.28, 0.75, 0.2, 0.0], "limiting_hop_bows_by_Å": 0.9}}, "ground_state": {"method": "r²SCAN+rVV10", "program": "dft", "energy_above_hull_meV_per_atom": 4, "magnetic_order": "none"}, "notes_on_the_results": {"notes": ["The supercell has 64 atoms and repeats every 12.3 Å, with the crystal's lattice held. The vacancy is made by removing Al³⁺, against a uniform background charge, so no polaron goes with it. A real vacancy may take a lower charge than that. The lattice is r²SCAN+rVV10's, and HSE06's own could give another barrier. Nothing is added to HSE06 for the dispersion forces that the ground state's method has. The potential has no notion of charge, so its own energies may be those of another charge.", "In the potential, and before any correction for the cell's size, the limiting hop has a resting place on the way, 0.08 eV below the saddle.", "For comparison, r²SCAN+rVV10 by the DFT code puts the limiting saddle 1.71 eV above the same form of the vacancy, with the same correction for the cell's size, where HSE06 has 1.77.", "On the vacancy and the saddle as r²SCAN+rVV10 had relaxed them, HSE06 found forces of 0.03 and 0.06 eV/Å (rms), so small that the gain from relaxing was only estimated.", "HSE06's barrier was sought only for the easiest path. In the semilocal functional, the easiest path takes 1.71 eV, and joining hops into one network in all three directions takes 2.83 eV, by a calculation that rests partly on structures which only the potential relaxed. The search tries no hop longer than 6.3 Å, and the 2.83 eV hop is nearly that long, so it may have missed a lower path. The 2.83 eV is by Al's own sites alone, and a path by way of Ga's is probably lower.", "In the supercell the potential has 1.49 eV for the saddle that limits its own easiest path, and on the same structures, with no atom moved, a second potential, PET-OMat, has 1.39 eV."]}, "run_times": {"this_property": ["HSE06 single point (4 atoms, 64 k-points): 8 s on 16 vCPUs (AMD EPYC).", "HSE06 single point, 2 runs (63 atoms, 4 k-points, charged cell): 69 to 71 s each on 32 vCPUs.", "r²SCAN+rVV10 single point, 3 runs: from 4 s (4 atoms, 64 k-points) to 44 s (63 atoms, 4 k-points, charged cell) on 4 vCPUs, summing to 89 s.", "r²SCAN+rVV10 single point, 4 runs (63 atoms, 4 k-points, charged cell): 16 to 41 s each on 16 vCPUs, summing to 89 s.", "The learned potential PET-MAD, relaxations and nudged elastic bands for a vacancy's hops (63 atoms, at least 3 paths, minima and saddles relaxed again with 319 atoms): 8.5 min on 16 vCPUs (AMD EPYC).", "The learned potential PET-MAD, finite-difference Hessian to precondition DFT's steps, 2 runs (63 atoms): 57 to 58 s each on 4 vCPUs (AMD EPYC).", "Together these used 4.2 vCPU-hours."]}}